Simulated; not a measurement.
{"formula": "Cs3SbO3", "space_group": "P2_13", "property": "surface energy and band edges", "of": {"face": "(1 0 0)", "termination": "2 Cs, with O at 0.16 Å beneath it as cut"}, "method": {"name": "r²SCAN+rVV10 on a slab, with HSE06 for the band edges that are marked so", "program": "dft", "known_error": "In our tests on ten faces, ionisation energies were on average 0.4 eV off in HSE06 and 0.8 in r²SCAN, and up to 1.1 and 1.7 too low (MgO), and seven faces' affinities 0.3 and 0.4 eV off on average, and up to 0.9 and 1.2; the surface energy is untested."}, "notes": ["The band edges are the crystal's own, and leave out the face's states in the gap.", "The cut breaks 12.1 Cs–O (2.86 to 3.16 Å) bonds per nm², for the two new faces together.", "The slab is bare and stoichiometric. A learned potential (PET-OMat) chose its cut and starting positions, from which r²SCAN+rVV10 relaxed it, with its middle held. A reconstruction may have been missed.", "The values leave out spin–orbit coupling.", "The remaining notes are on the crystal's structure and ground state.", "The gap in r²SCAN+rVV10 is typically 20 to 30% too narrow, by our tests."], "caution": "Some of these results are doubtful; see the notes after them.", "structure": {"cell": {"a": 9.078}, "sites": [["Cs", "4a", 0.02, 0.02, 0.02], ["Cs", "4a", 0.2736, 0.2736, 0.2736], ["Cs", "4a", 0.7779, 0.7779, 0.7779], ["Sb", "4a", 0.5046, 0.5046, 0.5046], ["O", "12b", 0.0057, 0.2062, 0.4595]], "relaxed_in": "r²SCAN+rVV10", "starting_structure": "a measured one from the Crystallography Open Database", "slab": {"atoms": 84, "thickness_A": 27.2, "surface_cell": {"a": 9.08, "b": 9.08, "gamma": 90.0}}}, "values": {"surface_energy_J_per_m2": 0.41, "ionisation_energy_eV": 3.27, "electron_affinity_eV": -0.28, "ionisation_energy_hse06_eV": 3.73, "electron_affinity_hse06_eV": -0.52, "filled_surface_states_above_valence_top_eV": 0.18, "tensile_surface_stress_averaged_over_directions_N_per_m": 0.4, "outer_atoms_move_out_from_slab_middle_A": {"Cs": -0.01}}, "ground_state": {"method": "r²SCAN+rVV10", "program": "dft", "energy_above_hull_meV_per_atom": 0, "magnetic_order": "none"}, "notes_on_the_results": {"notes": ["Those differ slightly, which adds to the error of any difference between the runs, and can by itself fail a check.", "The slab's lowest empty level lies 0.7 eV below the crystal's conduction band. It isn't counted as a state of the face, since it is bound by under 0.7 eV, if at all, and so probably spreads into the vacuum.", "Another cut of this face gives 0.48 J/m².", "The remaining notes are on the crystal's structure and ground state.", "Learned potentials relaxed some other structures of this formula and put them higher, and DFT didn't calculate them, so one may still be lower."]}, "run_times": {"this_property": ["The learned potential PET-OMat, first guess at the structure, which DFT may not use (28 atoms): 12 s on 4 vCPUs (AMD EPYC).", "The learned potential PET-OMat, screening and relaxations of candidate slabs, 5 runs: from 2.0 min (at most 128 atoms, 1 face) to 6.5 min (at most 128 atoms, 8 faces) on 16 vCPUs, summing to 18 min.", "r²SCAN+rVV10 relaxation in a fixed cell, 8 runs (cell with vacuum): from 58 s (56 atoms, 4 k-points, 5 steps) to 6.1 min (140 atoms, 2 k-points, 6 steps) on 16 vCPUs (Intel Xeon), summing to 18 min.", "r²SCAN+rVV10 single point, 13 runs: from 17 s (56 atoms, 2 k-points, cell with vacuum) to 4.8 min (28 atoms, 325 k-points) on 16 vCPUs (Intel Xeon), summing to 21 min.", "r²SCAN+rVV10 single point, 4 runs (28 atoms): from 37 s (3×3×3 k-mesh) to 83 s (20 k-points) on 4 vCPUs (Intel Xeon), summing to 3.5 min.", "r²SCAN+rVV10 single point with band energies, 4 runs (cell with vacuum): from 4.5 min (84 atoms, 6 k-points, bands at 12 k-points) to 9.0 min (140 atoms, 3 k-points, bands at 10 k-points) on 16 vCPUs (Intel Xeon), summing to 25 min.", "r²SCAN+rVV10 single point with band energies, 2 runs (28 atoms, bands at 1 k-point): 26 s (2×2×2 k-mesh) and 37 s (3×3×3 k-mesh) on 4 vCPUs (Intel Xeon).", "HSE06 single point with band energies (28 atoms, 2×2×2 k-mesh, bands at 1 k-point): 38 s on 16 vCPUs (AMD EPYC).", "HSE06 single point, 3 runs (56 atoms, cell with vacuum): from 1.7 min (2 k-points) to 3.9 min (4 k-points) on 16 vCPUs (Intel Xeon), summing to 8.8 min.", "r²SCAN+rVV10 single point, 2 runs (84 atoms, cell with vacuum): 4.8 min (4 k-points) and 21 min (25 k-points) on 16 vCPUs (Intel Xeon).", "Together these used 32 vCPU-hours.", "These runs were for 5 cuts of its faces together."]}}